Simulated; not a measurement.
{"material": "amorphous Si₁₆Te₈₄", "nominal_atomic_percent": {"Si": 16.0, "Te": 84.0}, "how_its_cells_were_made": "A learned potential (a NEP) cooled 6 melts of about 100 atoms (starting temperature 1200 K) at 0.7 K/ps, under 0.3 GPa, and another, PET-MAD, annealed them. VASP, in r²SCAN+rVV10 without spin, then relaxed each glass's atoms and volume at 0 K. The melts were cooled under a load, which was chosen to bring six trial glasses near their measured densities. So fast a quench leaves more disorder than a real glass has, and the composition may really crystallise or unmix.", "cell": "Number 4 of 6. One cell's values scatter about the glass's.", "atoms_in_the_cell": {"Si": 16, "Te": 84}, "structure": {"method": "A learned potential's quench, last relaxed in r²SCAN+rVV10 by our DFT code.", "cubic_cell_side_angstrom": 15.393, "positions_angstrom": {"Si": [[11.54, 3.33, 10.96], [2.75, 3.65, 3.69], [12.77, 9.17, 13.38], [8.44, 4.06, 3.77], [8.18, 0.23, 3.3], [0.23, 10.66, 13.14], [10.42, 11.32, 11.43], [10.99, 2.27, 8.92], [5.09, 1.69, 12.39], [6.82, 12.93, 1.09], [7.15, 9.31, 5.62], [11.95, 14.5, 10.67], [10.07, 9.23, 7.22], [5.63, 5.35, 12.65], [2.49, 1.62, 6.17], [9.53, 2.93, 5.58]], "Te": [[9.74, 11.74, 7.51], [8.76, 7.75, 8.78], [12.93, 11.59, 5.28], [6.98, 11.6, 6.69], [2.58, 1.84, 12.12], [14.76, 8.6, 11.95], [13.34, 7.61, 4.1], [8.21, 11.38, 10.18], [6.94, 11.2, 12.8], [13.23, 2.13, 12.42], [3.47, 3.69, 1.25], [10.39, 5.26, 2.74], [9.24, 3.82, 7.94], [5.99, 3.3, 14.09], [12.43, 8.65, 7.82], [2.13, 6.07, 4.27], [6.33, 2.11, 10.22], [9.34, 3.5, 12.16], [6.37, 7.61, 7.39], [13.45, 11.46, 14.23], [12.25, 6.28, 6.33], [6.36, 13.89, 3.38], [4.09, 7.96, 10.86], [4.08, 11.07, 5.55], [12.51, 5.65, 10.78], [2.79, 14.5, 6.57], [3.08, 6.93, 1.61], [7.59, 6.92, 13.07], [1.92, 11.2, 9.44], [4.8, 11.7, 0.4], [0.66, 7.89, 0.64], [1.14, 11.24, 3.1], [15.2, 14.67, 14.65], [7.59, 2.35, 2.1], [4.48, 10.57, 11.56], [0.2, 3.08, 0.76], [1.0, 12.6, 11.72], [14.05, 0.45, 10.12], [5.78, 4.84, 10.18], [15.17, 4.83, 10.76], [3.1, 9.06, 7.16], [14.99, 14.24, 7.68], [5.51, 9.46, 3.71], [12.44, 12.08, 10.11], [9.0, 5.6, 0.28], [5.24, 14.72, 13.31], [10.14, 12.49, 13.61], [0.53, 4.68, 6.69], [5.49, 14.99, 7.14], [14.64, 5.52, 2.61], [4.1, 0.95, 1.71], [9.95, 0.01, 9.39], [11.56, 14.93, 13.14], [10.65, 8.88, 12.03], [12.81, 14.31, 5.98], [7.19, 7.46, 1.91], [12.32, 8.04, 0.21], [9.47, 8.73, 4.83], [13.71, 14.83, 1.5], [11.98, 3.2, 4.95], [10.3, 12.39, 2.99], [15.34, 11.29, 7.29], [13.0, 2.13, 7.37], [5.23, 14.28, 9.82], [10.12, 14.91, 1.82], [2.53, 14.42, 0.31], [4.56, 2.74, 5.23], [10.91, 3.72, 14.49], [3.42, 6.46, 13.1], [1.97, 13.84, 3.01], [13.35, 5.49, 15.31], [13.82, 11.46, 2.61], [0.55, 6.58, 8.76], [13.06, 2.19, 1.38], [2.64, 0.15, 9.85], [0.6, 8.71, 5.94], [6.51, 5.68, 4.07], [0.82, 2.09, 4.3], [7.57, 14.86, 14.94], [6.39, 8.88, 14.74], [8.86, 0.5, 5.7], [2.1, 9.89, 14.62], [8.55, 11.08, 1.28], [1.95, 2.76, 8.36]]}}, "density": {"method": "The volume that VASP's r²SCAN+rVV10 gave after the learned potential's quench.", "known_error": "It was about 4% under the measured density in 32 chalcogenide glasses and films.", "g_per_cm3": 5.08}, "thermal_conductivity": {"method": "Calculated by the harmonic theory of Allen and Feldman, in r²SCAN+rVV10 without spin, by our plane-wave PAW DFT code. That relaxed the cell's atoms again at its volume, to 0.003 eV/Å, and found its force constants by perturbation theory, at 300 eV and Γ. They were interpolated to 4×4×4 wavevectors. The long-ranged forces of the Born charges are left out in this cell, where the filled and empty levels at that k-point, which may be a defect's, lie within 0.5 eV, and the levels there are smeared by 0.05 eV. A mode's diffusivity sums its couplings to the others by the heat flux, and we gave that sum's delta function a Gaussian's standard deviation of 0.28 meV, which is four spacings of the lower half of the modes. The modes have Bose–Einstein statistics, and the structure is frozen at every temperature. Anharmonicity, the long free paths of sound waves, any electrons' heat and a film's interfaces are left out.", "known_error": "It usually reads low, and it failed its check on changes. For about 35 chalcogenide glasses and films at room temperature, it gave a median of about 0.75 of the measured value, and 0.6 to 1.15 for eight in ten. Most bulk selenides read about 0.7, as did Ge₂Sb₂Te₅, the best-measured film, while one laboratory's films and two Te-rich glasses mostly read high. It followed the changes among bulk Ge–Ga–Se glasses, but among like tellurides it did worse than assuming none. Other temperatures are unchecked, and many such glasses soften or crystallise below 600 K.", "at_300_k_w_per_m_k": 0.118, "along_x_y_and_z_at_300_k_w_per_m_k": [0.103, 0.125, 0.127], "by_temperature_w_per_m_k": {"100 K": 0.112, "150 K": 0.115, "200 K": 0.117, "250 K": 0.118, "300 K": 0.118, "400 K": 0.118, "500 K": 0.119, "600 K": 0.119}}, "run_times": ["r²SCAN+rVV10 relaxation, perturbation theory and Allen–Feldman sums in our DFT code (100 atoms): 2,982 s on 16 vCPUs (AMD EPYC)."]}